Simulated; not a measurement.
{"formula": "KAuTe", "space_group": "Pmma", "property": "Mössbauer parameters", "of": {"nucleus": "197Au"}, "method": {"name": "r²SCAN+rVV10", "program": "dft", "known_error": "Those of linear gold(I) were 11 to 38% too small, and those of square-planar gold(III) up to 1.9 mm/s off, most of all where the measured one is near zero."}, "notes": ["Spin–orbit coupling is left out, which can move the gradients at and beside Au and Te. In our tests it moved some heavy elements' by next to nothing, and Bi's in Bi₂Se₃ by over half.", "The remaining notes are on the crystal's structure and ground state.", "Without spin–orbit coupling, a narrow gap in r²SCAN+rVV10 of a compound of Sb, Te, Hg or Tl can be too wide as well as too narrow.", "With spin–orbit coupling a gap in r²SCAN+rVV10 is usually too narrow, so it needn't be nearer the real one than the gap without."], "structure": {"cell": {"a": 5.705, "b": 4.791, "c": 7.206}, "sites": [["K", "2e", 0.25, 0, 0.294], ["Au", "2b", 0, 0.5, 0], ["Te", "2f", 0.25, 0.5, 0.6937]], "relaxed_in": "r²SCAN+rVV10", "starting_structure": "a calculated one from the Alexandria database"}, "values": {"sites": {"Au": {"isomer_shift_mm_per_s": null, "quadrupole_splitting_mm_per_s": -4.49, "Vzz_1e21_V_per_m2": -40.3, "asymmetry": 0.56, "Vzz_axis": "towards a neighbouring Te"}}}, "ground_state": {"method": "r²SCAN+rVV10", "program": "dft", "energy_above_hull_meV_per_atom": 13, "magnetic_order": "none"}, "notes_on_the_results": {"notes": ["The parameters are for atoms at rest. Velocities are for the γ ray of 77.3 keV. The splitting has the sign of eQVzz, for the ground level's tabulated quadrupole moment Q of +547 mb (Stone, IAEA, INDC(NDS)-0833, 2021).", "At Au the isomer shift comes out as +2.30 mm/s.", "By Löwdin's projections in the DFT code, Au's d orbitals hold 9.78 electrons, and dxy + dx²−y² − (dxz + dyz)/2 − dz² is +0.15, with z along the axis of Vzz. These counts move charge from anions to cations, so they compare only between sites with like neighbours, and to about 0.03 electron. A positive imbalance makes Vzz more positive, but uneven p orbitals, which aren't counted, often outweigh it.", "The isomer shift is against a source in Pt, from the density at the nucleus by a straight line that is fitted to the measured shifts of 12 sites. It misses those by nearly a fifth of their range, so the shift isn't given as a value.", "The remaining notes are on the crystal's structure and ground state.", "The crystal lies 13 meV per atom above another structure of this formula, a measured one (COD 1510208) in space group P6_3/mmc."]}, "run_times": {"this_property": ["r²SCAN+rVV10 single point with electric field gradients (6 atoms, 200 k-points): 21 s on 4 vCPUs (Intel Xeon).", "r²SCAN+rVV10 single point (6 atoms, 200 k-points): 26 s on 4 vCPUs (Intel Xeon).", "Together these used 3.1 vCPU-minutes."]}}